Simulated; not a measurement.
{"formula": "Y2Ir5InB2", "space_group": "P4/mbm", "property": "relaxed structure and formation energy", "method": {"name": "r²SCAN", "program": "our DFT code", "known_error": "On alloys and other crystals with few anions or none in our tests, it missed measured formation enthalpies by 0.05 eV per atom and volumes by 1.5% on average. Its competing phases and elements may have used any of our builds. Put on one zero, their energies agreed within 0.13 meV per atom in nine of ten, but about one magnetic run in fifty ended in another state."}, "notes": ["A learned potential took the relaxation's first steps, and DFT finished it. No distortion of lower symmetry was looked for, except any that an order of spins or orbitals brings, so the crystal may be unstable against one.", "The values with spin–orbit coupling rest on a further run, with no atom moved. All the others leave it out. In our tests on six compounds, our DFT code and VASP differed by 0.01 eV per atom on average in the coupling's effect on the formation energy.", "The hull is built from a list of measured and predicted phases of these elements, in the same method. Most of those were relaxed by a learned potential and then loosely by DFT, which in a few left the potential's cell as it was.", "In our tests the cohesive energies of 22 transition metals missed by 0.4 eV per atom on average, and a compound carries its elements' errors in proportion.", "The states at the Fermi level are averaged over about 0.1 eV.", "A label such as Ir1 counts that element's sites, in the structure's order.", "Our list of phases has no other structure of this formula, so none was compared."], "structure": {"cell": {"a": 9.712, "c": 3.183}, "sites": [["Y", "4g", 0.1775, 0.6775, 0], ["Ir", "2c", 0, 0.5, 0.5], ["Ir", "8j", 0.0694, 0.2274, 0.5], ["In", "2a", 0, 0, 0], ["B", "4g", 0.3799, 0.8799, 0]], "relaxed_in": "r²SCAN", "before_relaxation": {"source": "a calculated one from the Alexandria database", "space_group": "P4/mbm", "cell": {"a": 9.766, "c": 3.22}, "sites": [["Y", "4g", 0.1774, 0.6774, 0], ["Ir", "2c", 0, 0.5, 0.5], ["Ir", "8j", 0.0694, 0.2274, 0.5], ["In", "2a", 0, 0, 0], ["B", "4g", 0.38, 0.88, 0]]}}, "values": {"formation_energy_eV_per_atom": -0.758, "energy_above_hull_meV_per_atom": 0, "cohesive_energy_eV_per_atom": 6.62, "band_gap_eV": 0.0, "states_at_fermi_level_per_eV_per_atom": 0.23, "unenhanced_sommerfeld_coefficient_mJ_per_K2_per_mol_of_atoms": 0.54, "density_g_per_cm3": 14.11, "volume_Å3_per_atom": 15.01, "magnetic_order": "none", "formation_energy_with_spin_orbit_eV_per_atom": -0.734, "band_gap_with_spin_orbit_eV": 0.0, "states_at_fermi_level_with_spin_orbit_per_eV_per_atom": 0.23, "dimensions_of_bonding": 3, "is_polar": false, "nearest_neighbours_Å": {"Ir–B": 2.23, "Y–B": 2.78, "Ir–In": 2.8}, "neighbours": {"Y": "3 B (1 at 2.78 and 2 at 2.94 Å), 10 Ir (2 at 2.91, 4 at 2.97 and 4 at 3.02 Å) and 2 Y at 3.18 Å", "Ir1": "4 B at 2.29 Å, 4 Ir at 2.73 Å and 4 Y at 2.91 Å", "Ir2": "2 B at 2.23 Å (91° apart), 2 Ir at 2.73 and 2.79 Å, 2 In at 2.80 Å and 4 Y (2 at 2.97 and 2 at 3.02 Å)", "In": "8 Ir at 2.80 Å and 2 In at 3.18 Å", "B": "6 Ir (4 at 2.23 and 2 at 2.29 Å) and 3 Y (1 at 2.78 and 2 at 2.94 Å) [BIr₆Y₃ tricapped trigonal prism]"}, "shortest_distances_of_other_pairs_Å": {"Y–In": 3.57}, "lowest_mixture_of_other_formulas": [{"formula": "Y2Ir5B2", "space_group": "R-3m", "share_of_atoms": 0.562, "formation_energy_eV_per_atom": -0.815, "structure_is_by_analogy": true}, {"formula": "Y2Ir5B4", "space_group": "Fmmm", "share_of_atoms": 0.206, "formation_energy_eV_per_atom": -0.825, "structure_is_from": "OQMD"}, {"formula": "Y2Ir7In16", "space_group": "Cmmm", "share_of_atoms": 0.156, "formation_energy_eV_per_atom": -0.401, "structure_is_by_analogy": true}, {"formula": "YIr2", "space_group": "Fd-3m", "share_of_atoms": 0.075, "formation_energy_eV_per_atom": -0.872, "structure_is_from": "the Materials Project"}], "energy_above_that_mixture_meV_per_atom": -1}, "notes_on_the_results": {"notes": ["The formation energy is relative to hcp Y (ferromagnetic in r²SCAN, unlike the real metal; the moments lower that metal by about 40 meV per Y atom), fcc Ir, tetragonal In and α-rhombohedral B.", "No lower state came from starting with parallel spins.", "It has no gap, as the valence and conduction bands overlap, by at least 0.55 eV.", "With spin–orbit coupling it has no gap, as the valence and conduction bands overlap by at least 0.45 eV. Without it there is none, as they overlap by at least 0.55 eV. The two overlaps come from different k-points, so a change in them needn't all be the coupling's."]}, "run_times": {"relaxation_and_ground_state": ["The learned potential PET-MAD, first guess at the structure, which DFT may not use (20 atoms): 18 s on 4 vCPUs (AMD EPYC).", "Our DFT code, r²SCAN single point, 4 runs (20 atoms): from 17 s (108 k-points, light settings) to 44 s (32 k-points, spin-polarised) on 4 vCPUs, summing to 1.9 min.", "Our DFT code, r²SCAN single point (20 atoms, 288 k-points): 9 s on 16 vCPUs (AMD EPYC).", "Our DFT code, r²SCAN relaxation (20 atoms, 126 k-points, 6 steps): 11 s on 16 vCPUs (AMD EPYC).", "Our DFT code, r²SCAN single point with band energies, 3 runs (20 atoms, 144 k-points): from 10 s (bands at 21 k-points) to 25 s (bands at 275 k-points) on 16 vCPUs, summing to 56 s.", "Our DFT code, r²SCAN single point with band energies (20 atoms, 144 k-points, bands at 12 k-points): 48 s on 4 vCPUs (Intel Xeon).", "Our DFT code, r²SCAN single point with density of states (20 atoms, 81 k-points, 648-point k-mesh for the density of states): 19 s on 16 vCPUs (Intel Xeon).", "Our DFT code, r²SCAN+SOC single point with density of states (20 atoms, 81 k-points, 648-point k-mesh for the density of states): 34 s on 16 vCPUs (AMD EPYC).", "Our DFT code, r²SCAN+SOC single point with band energies (20 atoms, 81 k-points, bands at 14 k-points): 21 s on 16 vCPUs (Intel Xeon).", "Together these used 52 vCPU-minutes."]}}